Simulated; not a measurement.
{"formula": "ZrFeP", "space_group": "Pnma", "property": "surface energy and work function", "of": {"face": "(1 0 0)", "terminations": ["Fe, with P at 0.62 Å beneath it as cut", "Zr, with Zr at 0.39 Å beneath it as cut"]}, "method": {"name": "r²SCAN on a slab", "program": "dft", "known_error": "In our r²SCAN tests on four faces of Fe and Ni, work functions were 0.25 to 1.0 eV too low, and Fe's mean surface energy matched measurement; other magnets' are untested."}, "notes": ["The slab was started in the crystal's magnetic order, and no other was tried at the face.", "The surface stress is rough: in our test on one face of a metal, it went from 0.8 to 1.9 N/m with the mesh and the thickness.", "The moments are sizes, for each element's outermost atoms, however deep those lie. Each is within a sphere whose radius is about 0.4 of its atom's shortest bond, so a change in that bond at the face changes the value by that alone.", "The cut breaks 22.0 Zr–Fe (2.89 to 3.11 Å), 18.4 Zr–P (2.66 to 2.73 Å), 7.3 Fe–Fe (2.65 Å), 7.3 Fe–P (2.37 Å) and 7.3 Zr–Zr (3.41 Å) bonds per nm², for the two new faces together.", "The slab's two sides differ, so its energy and stress are their means, and any pair of numbers is in the order of the terminations.", "The slab is bare and stoichiometric. A learned potential (PET-OMat) chose its cut and starting positions, from which r²SCAN relaxed it, with its middle held. A reconstruction may have been missed, and no other thickness was tried.", "The remaining notes are on the crystal's structure and ground state.", "r²SCAN puts the magnetic metals Cr, Fe and Co too low in energy beside many of their compounds, so one that has been made can seem unstable, most of all where that element is among its competing phases.", "r²SCAN can give a metal moments that are too large, or that the real one lacks, and can choose the wrong order."], "structure": {"cell": {"a": 6.412, "b": 3.598, "c": 7.571}, "sites": [["Zr", "4c", 0.0304, 0.25, 0.173], ["Fe", "4c", 0.1326, 0.25, 0.5625], ["P", "4c", 0.2699, 0.25, 0.8754]], "relaxed_in": "r²SCAN", "starting_structure": "a calculated one from the Materials Project", "slab": {"atoms": 24, "thickness_A": 12.8, "surface_cell": {"a": 3.6, "b": 7.57, "gamma": 90.0}}}, "values": {"mean_surface_energy_J_per_m2": 2.28, "work_function_eV": [4.13, 3.48], "mean_tensile_surface_stress_averaged_over_directions_N_per_m": 2.0, "outer_atoms_move_out_from_slab_middle_A": [{"Fe": -0.25}, {"Zr": -0.1}], "moment_within_spheres_of_topmost_atoms_μB": [{"Fe": 2.76}, {"Fe": 2.15}], "their_moment_within_spheres_in_the_crystal_μB": [{"Fe": 2.31}, {"Fe": 2.31}]}, "ground_state": {"method": "r²SCAN", "program": "dft", "energy_above_hull_meV_per_atom": 22, "magnetic_order": "antiferromagnetic"}, "notes_on_the_results": {"notes": ["Another cut of this face gives 2.29 J/m², as the mean of its two sides."]}, "run_times": {"this_property": ["The learned potential PET-OMat, first guess at the structure, which DFT may not use (12 atoms): 12 s on 4 vCPUs (Intel Xeon).", "The learned potential PET-OMat, screening and relaxations of candidate slabs, 3 runs (at most 96 atoms): from 32 s (1 face) to 2.1 min (13 faces) on 16 vCPUs (Intel Xeon), summing to 3.2 min.", "r²SCAN relaxation in a fixed cell, 4 runs (spin-polarised, cell with vacuum): from 61 s (24 atoms, 66 k-points, 6 steps) to 6.1 min (48 atoms, 33 k-points, 6 steps) on 16 vCPUs (AMD EPYC), summing to 12 min.", "r²SCAN single point, 8 runs (spin-polarised): from 55 s (12 atoms, 1,344 k-points) to 6.2 min (48 atoms, 64 k-points, cell with vacuum) on 16 vCPUs (AMD EPYC), summing to 16 min.", "Together these used 8.3 vCPU-hours.", "These runs were for 4 cuts of its faces together."]}}